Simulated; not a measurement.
{"formula": "C14H8Ag2N8", "space_group": "P-1", "property": "Bader charges", "method": {"name": "r²SCAN+rVV10, with Bader's analysis of the density", "program": "our DFT code", "known_error": "In our tests on over 100 crystals, our DFT code's and VASP's mean charges of an element differed by 0.01 e in the median, and by about 0.3 e at most, in perchlorates, where our DFT code's match a calculation with all the electrons."}, "notes": ["Sites are numbered by element in the order of the structure's list, and are given only where an element's atoms differ by 0.05 e or more.", "A Bader charge is not an oxidation state: in a salt it's usually smaller, and in an alloy it also counts how the atoms share the space.", "Our own script averages the atoms' charges, and gives any maximum of the density on a bond between two like atoms of a non-metal or metalloid to those atoms.", "The remaining notes are on the crystal's structure and ground state.", "The gap in r²SCAN+rVV10 is typically 20 to 30% too narrow, by our tests."], "values": {"mean_charges_e": {"Ag": 0.66, "C": 0.66, "N": -1.41, "H": 0.1}, "charges_of_unlike_sites_e": {"C1": 0.01, "C2": 0.54, "C3": -0.02, "C4": -0.02, "C5": 0.52, "C6": 1.8, "C7": 1.76, "N1": -1.3, "N2": -1.4, "N3": -1.37, "N4": -1.55}, "mean_basin_volumes_Å3": {"Ag": 20.5, "C": 9.1, "N": 16.3, "H": 5.5}}, "structure": {"cell": {"a": 5.914, "b": 7.44, "c": 8.014, "alpha": 87.75, "beta": 84.53, "gamma": 80.66}, "sites": [["Ag", "2i", 0.1743, 0.1005, 0.3969], ["C", "2i", 0.0232, 0.4583, 0.9171], ["C", "2i", 0.0976, 0.6197, 0.3455], ["C", "2i", 0.1453, 0.5285, 0.1959], ["C", "2i", 0.2389, 0.3605, 0.8654], ["C", "2i", 0.2744, 0.2762, 0.7126], ["C", "2i", 0.2606, 0.9132, 0.0288], ["C", "2i", 0.3188, 0.8368, 0.7489], ["N", "2i", 0.108, 0.282, 0.609], ["N", "2i", 0.222, 0.9946, 0.153], ["N", "2i", 0.3358, 0.849, 0.6017], ["N", "2i", 0.3098, 0.8015, 0.9075], ["H", "2i", 0.2281, 0.6172, 0.4321], ["H", "2i", 0.3161, 0.4525, 0.1681], ["H", "2i", 0.3797, 0.3458, 0.944], ["H", "2i", 0.4401, 0.199, 0.6706]], "relaxed_in": "r²SCAN+rVV10", "starting_structure": "a measured one from the Crystallography Open Database"}, "ground_state": {"method": "r²SCAN+rVV10", "program": "our DFT code", "energy_above_hull_meV_per_atom": 308, "magnetic_order": "none"}, "notes_on_the_results": {"notes": ["The remaining notes are on the crystal's structure and ground state.", "Its volume ends 8% smaller than in the measured structure from which it began. The calculation leaves out thermal and zero-point expansion."]}, "run_times": {"this_property": ["Our DFT code, r²SCAN+rVV10 single point with Bader charges (32 atoms, 120 k-points): 19 s on 16 vCPUs (AMD EPYC)."]}}